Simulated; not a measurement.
{"formula": "Sr3Ti2TaO9", "space_group": "P-3m1", "property": "altermagnetism and spin splitting", "method": {"name": "r²SCAN+U (U = 1.4 eV on Ti)", "program": "dft", "known_error": "Its classing of a given order agreed with a second analysis for all 137 antiferromagnets in our tests, so it is as sure as the calculated order and structure."}, "notes": ["These values belong to the calculated collinear order, which may well not be the real one, and another order would have others.", "The values leave out spin–orbit coupling.", "The remaining notes are on the crystal's structure and ground state.", "r²SCAN+U can choose the wrong magnetic order, or give one to a crystal that really has none."], "caution": "The crystal's structure or ground state is in some doubt; see the notes after the results.", "structure": {"cell": {"a": 5.597, "c": 6.863}, "sites": [["Sr", "1a", 0, 0, 0], ["Sr", "2d", "1/3", "2/3", 0.3278], ["Ti", "2d", "1/3", "2/3", 0.8419], ["Ta", "1b", 0, 0, 0.5], ["O", "3e", 0.5, 0, 0], ["O", "6i", 0.1667, 0.8333, 0.6669]], "relaxed_in": "r²SCAN+U (U = 1.4 eV on Ti)", "starting_structure": "a guess, made by putting other elements into another crystal's structure, and relaxing or resizing it with learned potentials"}, "values": {"is_altermagnet": false, "largest_spin_moment_within_a_sphere_μB": 0.27}, "ground_state": {"method": "r²SCAN+U", "program": "dft", "energy_above_hull_meV_per_atom": 0, "magnetic_order": "antiferromagnetic"}, "notes_on_the_results": {"notes": ["In the calculated order, spins are parallel out to 5.60 Å, and opposed in all of the Ti–Ti pairs at 5.70 Å and in none at 6.82 Å. The real crystal's pattern can be another.", "It isn't an altermagnet, since a translation takes one spin's atoms to the other's, which makes the two spins' bands the same at every k-point. None of the orders that were searched is one.", "The remaining notes are on the crystal's structure and ground state.", "The Ti ions lie on a symmetry axis and, by a rough count from the net moment, may have their d level partly filled, and no run started from a Jahn–Teller distortion that alternates from ion to ion. So r²SCAN+U could have missed a gap that needs such a distortion, or an order of the orbitals or charges.", "The ground state's Fermi level lies about 0.4 eV above a gap of about 2.9 eV, with 2 electrons between them for every 30 atoms.", "The crystal comes out as a metal with its U, which suits insulators: a U favours moments, and an order of charges or orbitals that would open a gap can be missed."]}}